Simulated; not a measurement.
{"material": "amorphous SiO₂/largely crystalline HfO₂ with an oxide layer of 75% Sr and 25% Y", "family": "dipole layers between amorphous silica and largely crystalline hafnia", "design": {"dopant": "Y", "codopant": "Sr", "share": 75}, "added_cations_1e14_per_cm2": {"Sr": 5.44, "Y": 1.81}, "method": "Learned potentials made this structure. NEP89 quenched the two films, and PET-MAD relaxed them, and then, with every mass set to 25 u, melted the middle of the stack at 5000 K, held it at 3200 K for 4.5 ps, cooled it to 1400 K in 9 ps and then to 100 K, and relaxed it. r²SCAN at 500 eV (PAW, Γ point, dipole correction) then relaxed it for up to 12 steps, towards 0.12 eV/Å. Atoms tagged 0 stayed where the potentials put them, and those tagged 2 moved as one body. The undoped stacks' and crystalline oxides' values were calculated beforehand in the DFT code, with the same PAW files. A threshold shift is the vacuum step of a blank, which is the same stack with a layer of HfO₂, less this stack's.", "check_against_measurements": "This method missed its check: for six elements, differences between mean shifts were 0.32 V off, where 0.25 was allowed and predicting no change gives 0.44. That supports a large change's direction, and not its size. The other quantities are unchecked. Measured with Sr alone, in other stacks: the most negative of five caps of unknown dose (Kirsch et al., Applied Physics Letters, 2008), whose shifts were 0.25 to 0.6 V in size (Sivasubramani et al., VLSI Symposium 2007). Measured with Y alone, in other stacks: −0.14 V for 0.1 nm of its oxide, and −0.22 V for 0.7 nm (Zheng et al., IEEE Transactions on Electron Devices, 2022).", "limits": "There is no silicon channel, gate metal or fixed charge, and the layer was put at the interface by hand. The potentials have no explicit long-range electrostatics. PET-MAD's energies favour large dipoles more than r²SCAN's do, so it probably exaggerates differences between layers. The slab's free faces can set its gap. The melt's height is fixed by an assumed volume for each oxide, which the added thickness mostly repeats.", "note": "This is one small glass. Its step scatters from glass to glass by 0.6 to 1.2 V, depending on the layer, so only the mean of many is a prediction. A state's shares are as the DFT code divides it among the atoms, and another division would give other shares.", "zero_of_the_shifts": "The blank only adds HfO₂ to HfO₂, which should shift nothing, yet its vacuum step lies 0.26 ± 0.05 V from that of the stack with no layer, for an unknown cause. So the zero of these shifts is unsure by about that much, and those from the blank were mostly more negative than the measured ones.", "threshold_shift_of_all_cells_V": {"mean": -1.021, "standard_error": 0.069, "cells": 126, "mean_from_the_stack_with_no_layer": -0.76}, "r2SCAN": {"vacuum_step_hafnia_less_silica_eV": -1.035, "slab_gap_eV": 4.295, "highest_filled_state_shares": {"Si": 0.02, "O": 0.96, "Hf": 0.02, "Sr": 0.0, "Y": 0.01}, "lowest_empty_state_shares": {"Si": 0.11, "O": 0.59, "Hf": 0.06, "Sr": 0.18, "Y": 0.06}, "threshold_shift_V": -1.057, "largest_force_left_eV_per_angstrom": 0.839, "dopants": {"Sr": {"effective_coordination_number": 5.79, "oxygen_bond_angstrom": 2.506, "share_of_its_oxygens_on_Si": 0.58, "share_of_its_oxygens_on_Hf": 0.61}, "Y": {"effective_coordination_number": 4.6, "oxygen_bond_angstrom": 2.225, "share_of_its_oxygens_on_Si": 0.64, "share_of_its_oxygens_on_Hf": 0.55}}, "Si_O_Si_bridges": 40, "oxygens_on_one_Si": 17, "O_O_bonds": 0}, "structure_from_the_learned_potentials": {"cell_angstrom": [10.5, 10.5, 29.0], "elements": "Si O Si Si Si O O O O Si O O Si O O O O O Si O O Si O O Si Si O Si O Si O O O O Si O O Si O Si O O O Si Si O Si Si Si O Si O O O Si O O O O O O O O Si O O O O O Si O O O Hf Hf Hf Hf Hf Hf O Hf O Hf O O O O O Hf Hf O O O O Hf O O O Hf O O O O O Hf O O O O Hf Hf Hf Hf O O O O O O O O Hf O Hf O O O Hf O O O O Hf O O O O Hf O Hf O O Hf O Sr O O Sr Sr Y Sr Sr O O Y O Sr O O O O", "tags": "11110110001110111110001100100110001001000111100100111100011001000011011112122121111121212221122221111212121121221211221111211221112211222222122211111111111111111", "positions_angstrom": [[8.937, 7.296, 11.511], [8.125, 6.605, 12.624], [10.337, 5.562, 16.337], [2.657, 7.867, 9.276], [8.864, 7.868, 6.316], [0.374, 1.53, 11.225], [2.068, 7.647, 10.775], [5.533, 2.681, 6.653], [7.373, 4.471, 6.014], [2.384, 2.802, 8.869], [3.912, 6.117, 18.001], [9.096, 3.764, 10.276], [4.75, 4.575, 11.682], [10.433, 10.126, 8.544], [3.463, 9.262, 9.277], [8.626, 1.03, 9.738], [8.136, 8.278, 10.474], [3.177, 1.84, 9.867], [7.397, 7.645, 9.171], [9.747, 3.645, 5.365], [7.304, 3.575, 8.458], [9.928, 2.061, 5.745], [10.106, 6.409, 10.692], [3.418, 6.357, 14.037], [4.35, 5.27, 8.773], [6.373, 3.944, 7.164], [5.515, 5.554, 12.75], [0.784, 9.171, 7.532], [3.167, 4.187, 8.654], [0.778, 7.136, 11.576], [10.217, 8.3, 12.105], [6.188, 0.344, 5.635], [8.029, 0.079, 7.48], [1.421, 7.861, 8.218], [0.077, 3.059, 10.914], [2.064, 2.247, 7.406], [4.922, 0.519, 7.987], [5.822, 9.744, 13.79], [10.311, 8.581, 6.395], [8.949, 4.845, 6.146], [3.718, 6.763, 8.853], [2.294, 3.968, 14.035], [9.761, 4.215, 15.515], [8.509, 4.634, 9.038], [4.985, 9.843, 9.173], [1.906, 10.106, 6.849], [2.13, 1.106, 6.272], [7.213, 10.026, 16.699], [5.07, 1.144, 6.487], [5.334, 5.141, 7.505], [5.034, 6.611, 13.958], [5.448, 8.138, 13.613], [5.273, 0.142, 10.547], [7.623, 5.994, 9.429], [7.746, 10.481, 5.874], [3.649, 1.097, 5.689], [9.071, 6.394, 5.641], [5.189, 4.906, 10.143], [3.167, 4.934, 11.79], [9.815, 1.931, 7.374], [0.899, 1.515, 5.274], [4.38, 0.06, 13.821], [9.45, 4.824, 7.703], [9.256, 0.728, 8.313], [8.181, 7.773, 7.801], [7.981, 8.925, 5.435], [7.222, 8.587, 17.495], [6.996, 10.324, 12.934], [8.751, 1.072, 5.157], [2.453, 5.344, 13.19], [6.009, 8.531, 8.999], [1.058, 3.427, 9.653], [3.353, 3.382, 18.382], [7.064, 9.046, 23.414], [5.444, 7.421, 18.276], [8.814, 6.461, 22.315], [5.312, 1.21, 22.312], [3.659, 5.002, 19.692], [5.312, 6.459, 22.316], [1.792, 5.767, 20.111], [6.988, 4.708, 19.658], [1.402, 5.696, 16.137], [1.829, 1.955, 18.212], [5.363, 8.877, 19.708], [1.811, 10.34, 23.783], [8.678, 3.723, 19.94], [0.067, 5.053, 21.836], [0.077, 3.719, 12.443], [0.063, 9.048, 23.414], [1.812, 6.46, 22.319], [0.059, 10.302, 21.83], [1.92, 0.963, 20.161], [0.591, 3.233, 18.926], [3.561, 10.297, 21.828], [0.063, 3.796, 23.416], [7.064, 2.323, 22.024], [1.81, 2.646, 23.84], [10.345, 1.235, 14.091], [8.835, 7.32, 18.233], [5.623, 6.051, 15.33], [8.888, 6.3, 20.129], [8.814, 7.897, 23.842], [10.428, 8.514, 17.961], [5.312, 10.338, 23.785], [7.119, 10.115, 19.79], [0.064, 7.578, 22.024], [4.633, 1.952, 16.396], [5.239, 3.681, 19.983], [8.811, 10.339, 23.789], [3.552, 9.997, 19.796], [8.814, 1.21, 22.314], [3.563, 9.046, 23.413], [0.08, 9.814, 19.606], [1.812, 7.9, 23.843], [5.347, 0.962, 20.138], [7.053, 6.161, 18.192], [7.065, 10.296, 21.829], [3.562, 7.572, 22.027], [1.954, 8.878, 19.623], [8.675, 8.835, 19.714], [6.112, 9.929, 15.48], [5.198, 2.222, 18.406], [0.062, 2.33, 22.022], [4.046, 0.002, 16.098], [3.512, 0.617, 18.125], [7.064, 7.573, 22.025], [8.81, 5.088, 23.786], [0.466, 3.053, 14.333], [8.747, 0.831, 20.121], [9.999, 5.52, 17.958], [5.313, 2.646, 23.838], [3.559, 5.045, 21.833], [10.386, 4.814, 19.824], [4.377, 8.776, 17.191], [7.06, 5.047, 21.831], [3.562, 2.323, 22.025], [5.311, 5.087, 23.788], [3.561, 3.794, 23.416], [8.814, 2.647, 23.842], [1.81, 1.212, 22.311], [5.293, 6.255, 20.155], [5.313, 7.897, 23.839], [7.063, 3.794, 23.414], [1.812, 5.089, 23.795], [2.116, 7.72, 17.282], [1.289, 2.18, 16.207], [2.243, 9.804, 15.801], [9.26, 0.072, 12.011], [7.824, 5.496, 14.566], [3.792, 1.187, 11.748], [6.72, 2.128, 10.32], [3.676, 4.418, 16.083], [8.608, 0.085, 16.242], [6.661, 0.533, 17.913], [0.266, 0.105, 15.894], [0.276, 0.589, 18.089], [8.876, 2.253, 18.046], [9.284, 6.778, 16.049], [1.172, 6.254, 12.858], [5.027, 3.003, 11.977], [6.755, 3.384, 18.016]]}, "structure_after_r2SCAN": {"cell_angstrom": [10.5, 10.5, 29.0], "elements": "Si O Si Si Si O O O O Si O O Si O O O O O Si O O Si O O Si Si O Si O Si O O O O Si O O Si O Si O O O Si Si O Si Si Si O Si O O O Si O O O O O O O O Si O O O O O Si O O O Hf Hf Hf Hf Hf Hf O Hf O Hf O O O O O Hf Hf O O O O Hf O O O Hf O O O O O Hf O O O O Hf Hf Hf Hf O O O O O O O O Hf O Hf O O O Hf O O O O Hf O O O O Hf O Hf O O Hf O Sr O O Sr Sr Y Sr Sr O O Y O Sr O O O O", "tags": "11110110001110111110001100100110001001000111100100111100011001000011011112122121111121212221122221111212121121221211221111211221112211222222122211111111111111111", "positions_angstrom": [[8.978, 7.253, 11.501], [8.035, 6.558, 12.506], [10.51, 4.937, 15.571], [2.652, 7.861, 9.26], [8.864, 7.868, 6.316], [0.745, 1.693, 11.515], [2.065, 7.743, 10.769], [5.533, 2.681, 6.653], [7.373, 4.471, 6.014], [2.384, 2.802, 8.869], [4.14, 5.407, 17.068], [9.132, 3.766, 10.246], [4.76, 4.491, 11.582], [10.433, 10.126, 8.544], [3.421, 9.25, 9.126], [8.737, 1.13, 9.757], [8.273, 8.278, 10.424], [3.225, 1.82, 9.766], [7.416, 7.651, 9.183], [9.747, 3.645, 5.365], [7.304, 3.575, 8.458], [9.928, 2.061, 5.745], [10.173, 6.394, 10.697], [3.582, 5.899, 14.098], [4.35, 5.27, 8.773], [6.373, 3.944, 7.164], [5.636, 5.251, 12.754], [0.784, 9.171, 7.532], [3.167, 4.187, 8.654], [0.843, 7.108, 11.588], [10.25, 8.216, 12.211], [6.188, 0.344, 5.635], [8.029, 0.079, 7.48], [1.421, 7.861, 8.218], [0.092, 3.123, 10.937], [2.064, 2.247, 7.406], [4.922, 0.519, 7.987], [5.748, 9.473, 13.115], [10.311, 8.581, 6.395], [8.949, 4.845, 6.146], [3.718, 6.763, 8.853], [2.519, 3.372, 13.243], [9.795, 3.471, 15.268], [8.502, 4.624, 9.032], [4.924, 9.829, 9.188], [1.906, 10.106, 6.849], [2.13, 1.106, 6.272], [7.33, 9.45, 15.865], [5.07, 1.144, 6.487], [5.334, 5.141, 7.505], [5.108, 6.49, 13.728], [5.181, 7.907, 12.915], [5.058, 0.098, 10.576], [7.644, 5.998, 9.435], [7.746, 10.481, 5.874], [3.649, 1.097, 5.689], [9.071, 6.394, 5.641], [5.25, 4.89, 10.088], [3.27, 5.086, 11.701], [9.815, 1.931, 7.374], [0.899, 1.515, 5.274], [4.37, -0.132, 13.283], [9.45, 4.824, 7.703], [9.256, 0.728, 8.313], [8.181, 7.773, 7.801], [7.981, 8.925, 5.435], [7.455, 8.092, 16.786], [7.015, 10.064, 12.421], [8.751, 1.072, 5.157], [2.446, 5.078, 13.153], [6.03, 8.553, 9.059], [1.042, 3.383, 9.637], [3.612, 2.733, 17.644], [7.342, 8.337, 22.491], [5.698, 6.718, 17.235], [9.092, 5.753, 21.392], [5.59, 0.501, 21.39], [3.96, 4.361, 18.818], [5.59, 5.751, 21.394], [2.108, 5.137, 19.254], [7.276, 4.107, 18.732], [1.455, 4.812, 14.832], [2.037, 1.379, 17.43], [5.721, 8.14, 18.853], [2.089, 9.632, 22.861], [8.984, 3.133, 18.899], [0.345, 4.345, 20.913], [-0.134, 3.803, 12.43], [0.341, 8.34, 22.492], [2.09, 5.752, 21.397], [0.338, 9.594, 20.908], [1.998, 0.33, 19.261], [0.809, 2.813, 17.74], [3.839, 9.589, 20.906], [0.341, 3.088, 22.494], [7.342, 1.614, 21.102], [2.088, 1.938, 22.918], [10.321, 0.858, 13.863], [9.134, 6.797, 17.4], [5.958, 6.387, 15.091], [9.174, 5.652, 19.198], [9.092, 7.189, 22.919], [10.614, 8.125, 16.912], [5.59, 9.63, 22.863], [7.413, 9.402, 18.875], [0.342, 6.87, 21.102], [4.974, 1.374, 15.637], [5.566, 3.025, 19.166], [9.089, 9.631, 22.867], [3.941, 9.198, 18.798], [9.092, 0.502, 21.392], [3.841, 8.338, 22.49], [0.364, 9.32, 18.72], [2.091, 7.192, 22.92], [5.615, 0.233, 19.255], [7.43, 5.573, 17.261], [7.343, 9.588, 20.906], [3.84, 6.864, 21.105], [2.18, 8.284, 18.674], [9.05, 8.191, 18.902], [6.062, 9.343, 14.826], [5.474, 1.603, 17.636], [0.34, 1.622, 21.099], [4.081, -0.515, 15.424], [3.75, 0.124, 17.375], [7.342, 6.864, 21.103], [9.088, 4.38, 22.864], [0.69, 2.569, 13.96], [9.031, 0.183, 19.201], [10.781, 5.364, 17.146], [5.591, 1.938, 22.916], [3.837, 4.337, 20.91], [10.693, 4.254, 18.889], [4.393, 8.296, 16.724], [7.338, 4.338, 20.908], [3.84, 1.615, 21.103], [5.589, 4.379, 22.866], [3.84, 3.086, 22.494], [9.092, 1.939, 22.92], [2.088, 0.503, 21.388], [5.605, 5.584, 19.183], [5.591, 7.189, 22.917], [7.341, 3.086, 22.492], [2.091, 4.381, 22.873], [2.293, 6.973, 16.45], [2.022, 1.612, 15.375], [2.39, 9.067, 15.017], [9.318, -0.014, 11.808], [7.823, 4.908, 14.103], [3.385, 1.356, 11.764], [6.523, 1.919, 10.178], [3.902, 3.473, 15.323], [8.676, -0.628, 15.214], [6.955, 0.006, 17.088], [0.343, -0.816, 15.191], [0.449, 0.12, 17.148], [9.041, 1.673, 17.018], [9.476, 6.13, 15.262], [1.322, 6.204, 12.803], [4.999, 2.921, 11.832], [6.928, 2.876, 17.072]]}, "run_times": ["melt and quench of 2 cells with the learned potential PET-MAD, 64 runs (161 atoms): 2,506 to 7,075 s each on 4 vCPUs (AMD EPYC, Intel Xeon).", "r²SCAN relaxation, 128 runs (161 atoms): 135 to 1,122 s each on 16 vCPUs (AMD EPYC, Intel Xeon).", "HSE06 single point, 4 runs (161 atoms): 545 to 1,214 s each on 16 vCPUs (AMD EPYC, Intel Xeon)."]}